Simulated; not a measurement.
{"formula": "EuAgTiO4", "space_group": "Pbcm", "property": "plasma frequency and Fermi velocity", "method": {"name": "r²SCAN", "program": "The DFT code and BoltzTraP2 26.3.1", "known_error": "In our tests on 28 metals, its plasma frequencies missed the measured ones by 13% in the median and were mostly too high, most of all in the magnets Fe and FeSn, at 1.7 and 2.6 times the measured."}, "notes": ["BoltzTraP2 interpolated the bands from 273 irreducible k-points. The sums over the Fermi surface are at 300 K, without spin–orbit coupling. The plasma frequency is Drude's, unscreened. All electrons are taken to have one mean free path λ, which isn't calculated. Correlations that make electrons heavier are left out.", "r²SCAN puts europium's filled 4f states too high, so the real crystal may be a semiconductor, with no Fermi surface.", "These are the figures of the magnetic order that is given, and can change much with that order.", "The remaining notes are on the crystal's structure and ground state.", "r²SCAN can make the volume of a compound of divalent Eu 5% too small. It also binds trivalent Eu too weakly, by about 0.6 eV for each Eu atom beyond its usual error, in our test against measurement.", "r²SCAN can choose the wrong magnetic order in a metal."], "caution": "Some of these results are doubtful; see the notes after them.", "values": {"plasma_frequency_eV": 0.17, "rms_fermi_velocity_1e5_m_per_s": 0.76, "resistivity_times_mean_free_path_1e-16_ohm_m2": null, "lowest_plasma_frequency_eV": 0.0, "highest_plasma_frequency_eV": 0.23, "resistivity_times_mean_free_path_along_best_axis_1e-16_ohm_m2": 958, "resistivity_times_mean_free_path_along_worst_axis_1e-16_ohm_m2": null, "spin_polarisation_of_current_percent": 100}, "structure": {"cell": {"a": 12.95, "b": 5.312, "c": 5.226}, "sites": [["Ag", "4d", 0.0774, -0.0051, 0.25], ["Eu", "4d", 0.3944, -0.0197, 0.25], ["Ti", "4d", 0.2361, 0.4917, 0.25], ["O", "4c", 0.2837, 0.25, 0], ["O", "4c", 0.7372, 0.25, 0], ["O", "4d", 0.1, 0.4618, 0.25], ["O", "4d", 0.4323, 0.5499, 0.25]], "relaxed_in": "r²SCAN", "starting_structure": "a measured one from the Crystallography Open Database"}, "ground_state": {"method": "r²SCAN", "program": "dft", "energy_above_hull_meV_per_atom": 92, "magnetic_order": "ferromagnetic", "kind_of_order_is_decided_in_this_method": false}, "notes_on_the_results": {"notes": ["The plasma frequency is 0.23 eV along c, 0.18 along b and 0.00 along a, with a root mean square of 0.17.", "The resistivity times λ is 958 × 10⁻¹⁶ Ω m² along c, 1100 along b and over 100000 along a, with a harmonic mean of 1500. A product of over 999 isn't given as a value, since it is only rough, and the k-mesh's noise can make it far too low.", "The mean plasma frequency is 0.17 eV for the majority spin and 0.00 eV for the minority spin, which add in squares. In these sums the two spins have 0.03 and 0.00 states per eV and atom. With one relaxation time, the current's spin polarisation is 100%, in favour of the majority spin.", "A plasma frequency under 0.2 eV may be mostly the k-mesh's noise.", "In this method it has few carriers, whose number rests on a slight overlap of the bands, so these figures are only rough.", "The remaining notes are on the crystal's structure and ground state.", "Started from a learned potential's guess instead, DFT relaxes the crystal into another form, with space group Pbcm and 13.61 Å³ per atom, which is 7 meV per atom lower, and which the energy above the hull doesn't count.", "Its Eu has a moment of about 6 μB, which marks it as trivalent, or nearly so. The real trivalent ion has no moment in its ground state, since its orbital moment, which is left out here, cancels its spin. r²SCAN also puts its one empty majority-spin 4f level at or just above the Fermi level, which closes any real gap or makes it far too narrow.", "The magnetic order is undecided, since the lowest states are too close to rank with confidence.", "r²SCAN puts europium's filled 4f states too high, which often closes a gap, and then makes its magnetic order unreliable. In that functional the crystal's electrons nearly fill whole bands, so the real one may well be a semiconductor."]}, "run_times": {"this_property": ["r²SCAN single point with band energies, 8 runs (28 atoms, 240 k-points, spin-polarised): from 56 s (bands at 48 k-points) to 1.9 min (bands at 160 k-points) on 16 vCPUs (AMD EPYC), summing to 12 min.", "BoltzTraP2, band interpolation and Boltzmann transport, 3 runs (28 atoms, 10 bands): from 3 s (48 irreducible k-points) to 5 s (273 irreducible k-points) on 4 vCPUs (AMD EPYC), summing to 12 s.", "Together these used 3.3 vCPU-hours."]}}